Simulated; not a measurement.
{"material": "amorphous La₂Sr₂O₅ on 4H-SiC", "family": "amorphous insulators on GaN and silicon carbide", "design": {"channel": "4H-SiC", "host": "La", "guest": "Sr", "share": 0.5, "nitrogen": 0}, "what": "one cell of amorphous La₂Sr₂O₅", "formula": "La22Sr22O55", "method": "Quenched from the melt with the learned potential PET-MAD, which also gave the vibrations, and relaxed with its cell in r²SCAN (our DFT code). The gap with vibrations is from one snapshot, so its difference from the gap at rest is noisy. A gap is at Γ. It passes over one filled level for every 20 anions, and up to as many empty ones that are spread over fewer than ten atoms. The optical permittivity is from r²SCAN in VASP.", "check_against_measurements": {"summary": "Barriers for holes were compared with 18 photoemission values from three groups, mostly of simple oxides on GaN. A change of insulator within one group's values was 0.63 eV off, against 1.03 eV for predicting no change, but among the metal oxides alone it was hardly better than predicting no change. Barriers for electrons failed the same check (1.6 eV off, no better than no change), and oxynitrides, the interface's own dipole and the other properties are unchecked.", "properties": {"barrier for holes": {"bar": "missed, with an error in a change of 0.63 eV, where 0.5 was allowed and predicting no change gives 1.03", "least_change_taken_as_resolved": "0.65 eV"}}, "failed": {"barrier for electrons": "an error in a change of 1.63 eV, against a bar of 0.50 and 1.60 for predicting no change"}}, "known_limit": "Against 12 measured cases on GaN and SiC, ten of this method's conduction edges were within about 0.8 eV, as often high as low. MgO's was about 3 eV too low, and that of an oxide of Al and Ti 1.5 eV too high. So a change in the barrier for electrons between insulators was no better than predicting none.", "caveats": ["By our own rule, a cell is partly crystallised if its cations' strongest Bragg peak is over half a perfect crystal's. Glassy ones have 0.15 to 0.4 of it, and some lie between.", "The hybrid's gaps of these glasses can miss those of real films by about 2 eV either way. Silica's is 9.9 eV against a measured 8.9 (Afanas'ev and Stesmans, 2000), and MgO's barriers on GaN are 2.3 eV for holes and 0.1 for electrons, against a measured 1.2 and 2.8 (Supardan and colleagues, 2019)."], "quench_ps": 14.1, "partly_crystallised": false, "density_g_cm3": 4.948, "optical_permittivity_zz": 3.619, "gap_ev": {"r2scan": 2.984, "hse06": 3.912, "dielectric_dependent_pbe0": 4.858, "dielectric_dependent_pbe0_with_vibrations": 4.674}, "cations": {"La": {"anions_around": 5.682, "median_bond_angstrom": 2.419}, "Sr": {"anions_around": 5.091, "median_bond_angstrom": 2.486}}, "largest_force_left_ev_angstrom": 0.052, "structure_from_learned_potential": {"lattice_angstrom": [[12.529, 0.0, 0.0], [0.0, 12.529, 0.0], [0.0, 0.0, 12.529]], "sites_fractional": [["La", 0.7804, 0.4633, 0.6539], ["La", 0.3277, 0.8199, 0.0004], ["La", 0.4589, 0.3662, 0.1724], ["Sr", 0.2913, 0.9025, 0.4282], ["Sr", 0.7435, 0.9848, 0.7397], ["O", 0.9204, 0.0272, 0.1942], ["O", 0.9113, 0.0839, 0.9548], ["La", 0.9687, 0.1893, 0.1096], ["O", 0.573, 0.6735, 0.8882], ["O", 0.8617, 0.3771, 0.5129], ["O", 0.2129, 0.984, 0.5819], ["O", 0.3133, 0.5428, 0.4548], ["O", 0.46, 0.3057, 0.7726], ["La", 0.2265, 0.1616, 0.6094], ["O", 0.3069, 0.4789, 0.1851], ["O", 0.6162, 0.8746, 0.6214], ["O", 0.7944, 0.6475, 0.6825], ["O", 0.6762, 0.7904, 0.102], ["Sr", 0.2368, 0.3953, 0.3521], ["O", 0.1809, 0.0086, 0.2886], ["Sr", 0.0221, 0.9614, 0.593], ["O", 0.5504, 0.5297, 0.2484], ["La", 0.9736, 0.7044, 0.693], ["O", 0.9239, 0.3897, 0.7515], ["La", 0.395, 0.4351, 0.5731], ["O", 0.7991, 0.4944, 0.2706], ["Sr", 0.2373, 0.8501, 0.7237], ["La", 0.1665, 0.654, 0.4846], ["O", 0.9472, 0.7962, 0.1149], ["O", 0.245, 0.3565, 0.6747], ["Sr", 0.787, 0.8276, 0.4998], ["O", 0.3181, 0.245, 0.2233], ["O", 0.0793, 0.4856, 0.4318], ["Sr", 0.0955, 0.04, 0.9012], ["O", 0.6952, 0.9402, 0.3574], ["Sr", 0.4836, 0.7341, 0.6861], ["La", 0.2045, 0.3492, 0.0976], ["Sr", 0.0908, 0.1605, 0.3576], ["O", 0.0445, 0.8745, 0.7721], ["O", 0.6034, 0.4181, 0.5683], ["La", 0.5357, 0.4643, 0.8456], ["O", 0.0752, 0.3199, 0.2295], ["O", 0.7588, 0.5806, 0.0334], ["Sr", 0.8176, 0.6741, 0.1834], ["La", 0.5704, 0.627, 0.0872], ["La", 0.7407, 0.1138, 0.2792], ["Sr", 0.5472, 0.1428, 0.0188], ["O", 0.3823, 0.2617, 0.0126], ["La", 0.5761, 0.8775, 0.9381], ["O", 0.3067, 0.758, 0.5764], ["O", 0.8893, 0.2153, 0.3345], ["La", 0.5822, 0.0028, 0.4933], ["O", 0.8352, 0.9937, 0.5668], ["O", 0.1377, 0.178, 0.0337], ["O", 0.664, 0.1787, 0.4542], ["O", 0.5924, 0.0448, 0.8574], ["O", 0.1054, 0.5873, 0.6562], ["Sr", 0.4114, 0.1786, 0.3826], ["Sr", 0.2383, 0.5586, 0.7913], ["Sr", 0.4299, 0.0404, 0.7607], ["O", 0.4535, 0.9829, 0.3637], ["O", 0.4324, 0.7451, 0.1337], ["O", 0.0385, 0.1642, 0.5578], ["O", 0.2437, 0.2346, 0.4504], ["O", 0.9816, 0.7814, 0.5243], ["La", 0.633, 0.403, 0.3766], ["Sr", 0.9869, 0.4607, 0.9145], ["La", 0.0834, 0.8758, 0.2227], ["Sr", 0.0601, 0.398, 0.6101], ["O", 0.443, 0.9778, 0.0502], ["O", 0.2236, 0.7236, 0.8866], ["O", 0.4157, 0.8614, 0.8261], ["Sr", 0.3651, 0.6313, 0.2815], ["O", 0.1708, 0.9106, 0.0514], ["O", 0.4551, 0.1267, 0.5875], ["O", 0.6762, 0.0365, 0.1186], ["O", 0.9491, 0.6413, 0.8716], ["O", 0.1794, 0.4225, 0.9219], ["La", 0.5898, 0.2492, 0.6508], ["La", 0.8253, 0.9402, 0.0573], ["La", 0.7646, 0.6755, 0.8774], ["Sr", 0.8289, 0.2483, 0.8492], ["O", 0.4591, 0.3632, 0.3922], ["O", 0.4213, 0.5478, 0.718], ["O", 0.2011, 0.7571, 0.3222], ["O", 0.6309, 0.2756, 0.2189], ["O", 0.5536, 0.4456, 0.0254], ["O", 0.7509, 0.1755, 0.6899], ["La", 0.2919, 0.2817, 0.8534], ["La", 0.9392, 0.4052, 0.3427], ["O", 0.758, 0.8592, 0.8881], ["La", 0.8493, 0.1813, 0.5298], ["Sr", 0.2831, 0.0802, 0.1281], ["Sr", 0.7372, 0.4062, 0.1055], ["Sr", 0.5528, 0.9032, 0.2132], ["O", 0.2501, 0.1077, 0.801], ["Sr", 0.0515, 0.7763, 0.9489], ["O", 0.8881, 0.3275, 0.0202], ["O", 0.6869, 0.383, 0.7949]]}, "structure_after_r2scan": {"lattice_angstrom": [[12.722, 0.024, -0.078], [0.024, 12.502, 0.517], [-0.078, 0.517, 12.394]], "sites_fractional": [["La", 0.7731, 0.4594, 0.6549], ["La", 0.3254, 0.8278, 0.9995], ["La", 0.4647, 0.3766, 0.172], ["Sr", 0.2859, 0.8993, 0.4265], ["Sr", 0.7467, 0.9805, 0.7399], ["O", 0.9265, 0.0257, 0.1989], ["O", 0.9171, 0.0856, 0.9594], ["La", 0.9826, 0.1881, 0.1059], ["O", 0.5804, 0.7012, 0.8931], ["O", 0.8485, 0.3787, 0.5078], ["O", 0.209, 0.9848, 0.5689], ["O", 0.3106, 0.5457, 0.4528], ["O", 0.4556, 0.2659, 0.7778], ["La", 0.2239, 0.159, 0.602], ["O", 0.3071, 0.484, 0.1824], ["O", 0.6225, 0.8653, 0.6283], ["O", 0.7977, 0.6467, 0.6742], ["O", 0.6785, 0.7976, 0.1218], ["Sr", 0.234, 0.399, 0.3528], ["O", 0.1777, 0.0086, 0.2853], ["Sr", 0.0227, 0.9581, 0.5846], ["O", 0.5478, 0.5319, 0.2528], ["La", 0.9758, 0.7012, 0.6904], ["O", 0.9152, 0.3812, 0.7503], ["La", 0.4018, 0.4372, 0.5707], ["O", 0.7974, 0.4881, 0.2701], ["Sr", 0.2369, 0.8609, 0.7286], ["La", 0.1585, 0.6496, 0.4846], ["O", 0.9471, 0.7991, 0.1174], ["O", 0.2476, 0.3483, 0.6611], ["Sr", 0.785, 0.8264, 0.5054], ["O", 0.3349, 0.2403, 0.2013], ["O", 0.0771, 0.4803, 0.4295], ["Sr", 0.0914, 0.0391, 0.8993], ["O", 0.6896, 0.9467, 0.3623], ["Sr", 0.4899, 0.7336, 0.7155], ["La", 0.2156, 0.3573, 0.0901], ["Sr", 0.0864, 0.1536, 0.357], ["O", 0.0451, 0.8723, 0.7696], ["O", 0.6042, 0.4147, 0.568], ["La", 0.5163, 0.4251, 0.8611], ["O", 0.0821, 0.3196, 0.2227], ["O", 0.7603, 0.5923, 0.0381], ["Sr", 0.8202, 0.6736, 0.1891], ["La", 0.5787, 0.6339, 0.0894], ["La", 0.7393, 0.1182, 0.2796], ["Sr", 0.546, 0.1517, 0.0091], ["O", 0.393, 0.3208, 0.987], ["La", 0.5808, 0.8846, 0.9478], ["O", 0.2743, 0.7379, 0.602], ["O", 0.8891, 0.2167, 0.3335], ["La", 0.5778, 0.0004, 0.4989], ["O", 0.8378, 0.9901, 0.5689], ["O", 0.1504, 0.1865, 0.0183], ["O", 0.6651, 0.18, 0.4555], ["O", 0.6024, 0.0511, 0.8555], ["O", 0.0903, 0.5717, 0.6608], ["Sr", 0.4104, 0.1766, 0.3791], ["Sr", 0.2431, 0.5765, 0.7798], ["Sr", 0.4279, 0.0561, 0.775], ["O", 0.4507, 0.9776, 0.3675], ["O", 0.4405, 0.7544, 0.1295], ["O", 0.0382, 0.1682, 0.5577], ["O", 0.2414, 0.223, 0.4322], ["O", 0.9859, 0.782, 0.5137], ["La", 0.6379, 0.3932, 0.3797], ["Sr", 0.9897, 0.455, 0.9026], ["La", 0.0793, 0.8763, 0.2232], ["Sr", 0.054, 0.3914, 0.6127], ["O", 0.4396, 0.9938, 0.0413], ["O", 0.2247, 0.7253, 0.8942], ["O", 0.4152, 0.8684, 0.8302], ["Sr", 0.365, 0.6328, 0.2765], ["O", 0.1666, 0.9121, 0.0504], ["O", 0.4599, 0.1175, 0.5878], ["O", 0.6753, 0.0477, 0.1172], ["O", 0.9484, 0.6401, 0.8734], ["O", 0.1776, 0.425, 0.906], ["La", 0.5917, 0.239, 0.6548], ["La", 0.8251, 0.9452, 0.0652], ["La", 0.7651, 0.6797, 0.8712], ["Sr", 0.821, 0.2397, 0.8567], ["O", 0.4567, 0.3592, 0.3991], ["O", 0.427, 0.5377, 0.728], ["O", 0.2022, 0.7573, 0.3215], ["O", 0.6306, 0.2786, 0.2217], ["O", 0.5695, 0.4569, 0.0316], ["O", 0.7563, 0.1735, 0.6918], ["La", 0.2755, 0.2798, 0.8455], ["La", 0.9411, 0.4012, 0.339], ["O", 0.7638, 0.8597, 0.8989], ["La", 0.849, 0.1818, 0.532], ["Sr", 0.2812, 0.0744, 0.1302], ["Sr", 0.7447, 0.4075, 0.103], ["Sr", 0.5537, 0.9086, 0.2186], ["O", 0.2425, 0.101, 0.7972], ["Sr", 0.0507, 0.7694, 0.9527], ["O", 0.8889, 0.3235, 0.0193], ["O", 0.6757, 0.3677, 0.8012]]}, "run_times": ["r²SCAN and HSE06 on the channel's crystal in our DFT code (8 atoms): 8 s on 16 vCPUs (Intel Xeon).", "melt, quench and vibrations of the glass with PET-MAD, 6 runs (99 atoms): 923 to 1,396 s each on 4 vCPUs (AMD EPYC, Intel Xeon).", "r²SCAN relaxation of the glass in our DFT code, 6 runs (99 atoms): 155 to 805 s each on 16 vCPUs (AMD EPYC, Intel Xeon).", "levels of the glass in our DFT code, once with HSE06 and twice with dielectric-dependent PBE0, 6 runs (99 atoms): 366 to 593 s each on 16 vCPUs (AMD EPYC).", "melt and quench of the insulator on the channel with PET-MAD, 10 runs (270 atoms): 919 to 2,736 s each on 16 vCPUs (AMD EPYC, Intel Xeon).", "r²SCAN relaxation of the stack in our DFT code, 10 runs (366 atoms): 304 to 736 s each on 16 vCPUs (AMD EPYC, Intel Xeon)."]}